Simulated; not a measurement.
{"material": "amorphous Al₅₂Si₃₅Hf₁₃ oxynitride with 50% N", "nominal_atomic_percent": {"Al": 21.74, "Hf": 5.43, "N": 29.1, "O": 29.1, "Si": 14.63}, "how_its_cells_were_made": "The learned potential PET-MAD-S 1.6 cooled 6 melts of about 100 atoms (starting temperature 3800 to 4200 K) at 84 to 93 K/ps, with its pressure corrected to DFT's, to 45% of their starting temperature, and then to 300 K in a few ps. VASP, in r²SCAN+rVV10 without spin, then relaxed each glass's atoms and volume at 0 K. Springs kept the hot anions from pairing. So fast a quench leaves more disorder than a real glass has, and the composition may really crystallise or unmix.", "cell": "Number 2 of 6. One cell's values scatter about the glass's.", "atoms_in_the_cell": {"Al": 22, "Hf": 5, "N": 28, "O": 29, "Si": 14}, "structure": {"method": "A learned potential's quench, last relaxed in r²SCAN+rVV10 by our DFT code.", "cubic_cell_side_angstrom": 10.365, "positions_angstrom": {"Al": [[4.64, 6.93, 7.07], [9.6, 0.18, 2.1], [3.18, 5.66, 4.94], [4.22, 3.72, 1.29], [5.25, 6.5, 9.9], [7.2, 9.58, 4.09], [8.03, 1.51, 0.13], [6.84, 8.79, 6.95], [1.4, 4.36, 0.96], [1.34, 8.27, 1.44], [9.32, 7.13, 5.7], [8.21, 1.18, 7.08], [5.32, 1.46, 0.84], [6.35, 4.14, 9.79], [10.29, 1.6, 5.26], [3.09, 6.34, 2.27], [2.78, 0.52, 6.31], [6.71, 8.99, 10.18], [4.82, 1.08, 3.45], [3.77, 9.54, 8.41], [9.11, 8.95, 9.61], [0.7, 0.1, 8.15]], "Hf": [[7.05, 2.8, 2.8], [3.9, 8.68, 4.23], [6.26, 6.35, 4.21], [2.07, 1.09, 0.47], [8.74, 4.19, 5.36]], "N": [[3.08, 8.21, 2.26], [6.83, 2.84, 0.62], [1.65, 1.77, 5.83], [0.41, 8.16, 5.98], [6.73, 0.26, 6.58], [10.22, 7.5, 2.27], [3.85, 6.55, 8.71], [5.41, 3.37, 8.37], [5.0, 2.66, 2.54], [5.29, 8.11, 0.43], [5.78, 8.42, 4.05], [0.33, 8.82, 8.92], [3.81, 2.28, 10.32], [10.35, 4.71, 2.07], [4.12, 0.94, 7.71], [0.25, 3.66, 7.2], [4.18, 0.27, 5.06], [0.92, 1.62, 9.22], [6.52, 6.92, 6.44], [7.29, 4.42, 4.03], [4.33, 0.18, 1.91], [9.0, 1.96, 2.0], [1.18, 6.4, 8.09], [9.83, 0.33, 6.79], [6.8, 5.82, 9.09], [8.29, 8.69, 5.38], [2.22, 9.46, 7.39], [9.01, 5.91, 7.08]], "O": [[2.93, 3.29, 7.68], [6.64, 0.89, 3.64], [4.68, 5.09, 6.09], [2.09, 4.49, 5.49], [10.1, 0.12, 4.2], [8.19, 8.0, 0.46], [10.24, 3.05, 4.12], [3.5, 7.29, 5.69], [9.72, 5.88, 4.49], [8.3, 9.36, 2.62], [9.83, 4.32, 9.36], [9.06, 0.05, 0.26], [7.63, 8.9, 8.61], [3.17, 9.67, 10.13], [1.23, 2.58, 1.59], [6.5, 0.37, 0.01], [5.35, 2.53, 5.81], [5.12, 5.01, 0.52], [0.93, 10.04, 1.55], [5.07, 8.66, 7.61], [7.12, 4.34, 6.77], [2.01, 6.81, 0.47], [7.58, 6.81, 2.78], [8.64, 2.04, 8.69], [2.88, 4.64, 1.86], [4.36, 6.0, 3.55], [1.82, 6.24, 3.57], [2.04, 4.55, 9.74], [8.58, 2.25, 5.72]], "Si": [[1.82, 3.29, 6.5], [1.08, 8.09, 7.55], [10.2, 3.07, 2.49], [9.8, 9.51, 5.56], [10.31, 5.22, 7.99], [4.09, 9.07, 1.13], [5.52, 3.84, 6.76], [0.24, 6.04, 3.1], [2.37, 6.09, 9.31], [7.34, 5.88, 7.53], [5.26, 0.96, 6.34], [10.16, 2.81, 8.68], [4.0, 2.48, 8.6], [8.57, 7.81, 2.05]]}}, "density": {"method": "The volume that VASP's r²SCAN+rVV10 gave after the learned potential's quench.", "known_error": "It was 4% from the measured density (root mean square) in 45 oxide glasses and dense films.", "g_per_cm3": 4.08}, "thermal_conductivity": {"method": "Calculated by the harmonic theory of Allen and Feldman, in r²SCAN+rVV10 without spin, by our plane-wave PAW DFT code. That relaxed the cell's atoms again at its volume, to 0.003 eV/Å, and found its force constants by perturbation theory, at 500 eV and Γ. They were interpolated to 4×4×4 wavevectors, with the long-ranged forces of the Born charges. A mode's diffusivity sums its couplings to the others by the heat flux, and we gave that sum's delta function a Gaussian's standard deviation of 1.6 meV, which is four spacings of the lower half of the modes. The modes have Bose–Einstein statistics, and the structure is frozen at every temperature. Anharmonicity, the long free paths of sound waves, any electrons' heat and a film's interfaces are left out.", "known_error": "It usually reads low, and it failed its check on films. For about 55 bulk oxide glasses at room temperature, it gave a median 0.8 of the measured value, and 0.65 to 1.1 for eight in ten. About a quarter of those were measured as diffusivities, which we multiplied by our own heat capacities. For 19 oxide and nitride films the median was 0.8 too, but that range was 0.5 to 1.6, and it predicted the changes between one laboratory's films no better than assuming none. In–Zn and In–Ga–Zn oxides read 0.45 to 0.75, and no oxide of Hf or Zr could be checked. Other temperatures are nearly unchecked, and the cold values can be much lower still, as Si₃N₄'s was at 100 K.", "at_300_k_w_per_m_k": 1.1, "along_x_y_and_z_at_300_k_w_per_m_k": [1.08, 1.25, 0.967], "by_temperature_w_per_m_k": {"100 K": 0.412, "150 K": 0.655, "200 K": 0.846, "250 K": 0.989, "300 K": 1.1, "400 K": 1.24, "500 K": 1.32, "600 K": 1.37}}, "dielectric_response": {"method": "Perturbation theory in r²SCAN+rVV10 by our DFT code, on a shifted 2×2×2 mesh, with the ions' part from the harmonic modes at Γ. One soft mode can dominate that part in a cell.", "known_error": "These weren't themselves checked against measurements. In 356 oxide cells both constants were a median 2% above those of a method in VASP, whose static constant erred by about 25% against measured oxides. That one was 1.6 to 1.8 times too high for five of nine films with much La or Zr, and only 0.4 to 0.6 of the four highest measured constants, those of Nb₂O₅, SrTa₂O₆, LaLuO₃ and a bismuth borate.", "electronic_dielectric_constant": 3.74, "static_dielectric_constant": 10.3, "mean_born_charges_e": {"Al": 2.78, "Hf": 4.38, "N": -2.42, "O": -2.07, "Si": 3.21}}, "run_times": ["r²SCAN+rVV10 relaxation, perturbation theory with a field and Allen–Feldman sums in our DFT code (98 atoms): 406 s on 16 vCPUs (AMD EPYC)."]}